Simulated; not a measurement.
{"formula": "ZrVFe4", "space_group": "F-43m", "property": "magnetic ground state among collinear orders", "method": {"name": "r²SCAN", "program": "dft", "known_error": "On metals of V to Ni other than oxides and halides in our tests, it told rightly whether a magnet has a net moment or is an antiferromagnet in 82 of 96, made strong magnets' net moments 14% too large on average, and gave moments to 13 of 22 that have no magnetic order. Its competing phases and elements may have used any of our builds. Put on one zero, their energies agreed within 0.13 meV per atom in nine of ten, but about one magnetic run in fifty ended in another state."}, "notes": ["The moments are spins alone, and a site's is that within a sphere whose radius is about 0.4 of its atom's shortest bond.", "Moments that are too large can reverse the polarisation's sign, as they do in iron.", "r²SCAN puts the magnetic metals Cr, Fe and Co too low in energy beside many of their compounds, so one that has been made can seem unstable, most of all where that element is among its competing phases.", "In our tests r²SCAN made most magnetic metals' net moments too large, a few by over half. A weak moment can be several times too large, and even a large one may not be real."], "caution": "Some of these results are doubtful; see the notes after them.", "values": {"magnetic_order": "ferrimagnetic", "kind_of_order_is_decided_in_this_method": true, "net_moment_μB_per_formula_unit": 5.91, "magnetisation_T": 0.83, "site_moments_μB": {"Zr": -0.53, "V": -2.38, "Fe": 2.48}, "spin_polarisation_at_fermi_level_percent": -30, "list_of_orders": [{"order": "the ground state's order (spins opposed in none of the Fe–Fe pairs at 2.44 Å, none at 2.46 Å and all of the Fe–V pairs at 2.87 Å)", "energy_meV_per_magnetic_atom": 0}, {"order": "spins opposed in none of the Fe–Fe pairs at 2.44 Å, half at 2.46 Å and 3/4 of the Fe–V pairs at 2.87 Å", "energy_meV_per_magnetic_atom": 121}, {"order": "spins opposed in 2/3 of the Fe–Fe pairs at 2.44 Å, none at 2.46 Å and 2/3 of the Fe–V pairs at 2.87 Å", "energy_meV_per_magnetic_atom": 151}]}, "structure": {"cell": {"a": 6.927}, "sites": [["Zr", "4a", 0, 0, 0], ["V", "4c", 0.25, 0.25, 0.25], ["Fe", "16e", 0.6243, 0.6243, 0.6243]], "relaxed_in": "r²SCAN", "starting_structure": "a calculated one from the Alexandria database"}, "ground_state": {"method": "r²SCAN", "program": "dft", "energy_above_hull_meV_per_atom": 86}, "notes_on_the_results": {"notes": ["By their coarse meshes of k-points, the list's energies can be several meV off.", "The polarisation is averaged over about 0.1 eV, and is negative since it favours the minority spin.", "Spins are parallel out to 2.46 Å, and opposed in all of the Fe–V pairs at 2.87 Å.", "This is the lowest state found from 13 collinear starts. The list's distances and energies, per V or Fe atom, are from rougher runs with fewer k-points, on the structure relaxed from parallel spins. Some spins of a parallel start turned over by themselves, so there is no relaxed parallel state to compare with. The list leaves out further states, from +178 up."]}}